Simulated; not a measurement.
{"formula": "Nd2CuO4", "space_group": "I4/mmm", "property": "relaxed structure and ground state", "method": {"name": "PBE", "program": "our DFT code", "in_general": "The crystal is relaxed with density functional theory in our DFT code, a plane-wave PAW code, using PBE, a GGA functional, with spin. DFT starts from a learned potential's guess (PET-MAD or PET-OMat) where that lies near the starting structure, and from the starting structure too where the guess goes far. A few collinear magnetic orders are tried wherever a moment survives, and the relaxation keeps the starting symmetry unless such an order lowers it. All this is at 0 K, for perfectly ordered crystals, without zero-point energy, spin–orbit coupling, a Hubbard U or long-range dispersion forces.", "caveats": ["Holding 4f in the core can leave false steps in formation energy against La and Lu, which keep it in the valence. We haven't measured them in PBE. A frozen 4f shell overstates the lanthanides' contraction. In our r²SCAN tests against measured cells, insulators' volumes were typically 2% too large with Pr or Nd and 1 to 2% too small with Dy to Tm, against 0.5% too large with Y, La or Lu.", "Our PAW files hold the 4f electrons of Nd in the core, as those of a trivalent ion, so its 4f moments and levels are left out unless a method treats that shell by name."]}, "notes": ["Nd is calculated as trivalent, with its 4f electrons held in the core, so their moment and levels are left out. Its PAW file is pslibrary's, regenerated by Quantum ESPRESSO 7.5's atomic code with an added f projector that was set by agreement with VASP.", "Holding 4f in the core can leave false steps in formation energy against La and Lu, which keep it in the valence. We haven't measured them in PBE. A frozen 4f shell overstates the lanthanides' contraction. In our r²SCAN tests against measured cells, insulators' volumes were typically 2% too large with Pr or Nd and 1 to 2% too small with Dy to Tm, against 0.5% too large with Y, La or Lu."], "values": {"volume_Å3_per_atom": 13.99, "density_g_per_cm3": 7.06, "formation_energy_eV_per_atom": -2.533, "band_gap_eV": 0.0, "magnetic_order_without_4f_moments": "none"}, "structure": {"cell": {"a": 3.977, "c": 12.378}, "sites": [["Nd", "4e", 0, 0, 0.35], ["Cu", "2a", 0, 0, 0], ["O", "4c", 0, 0.5, 0], ["O", "4d", 0, 0.5, 0.25]], "relaxed_in": "PBE", "starting_structure": "a measured one from the Crystallography Open Database", "before_relaxation": {"space_group": "I4/mmm", "cell": {"a": 3.949, "c": 12.187}, "sites": [["Nd", "4e", 0, 0, 0.3511], ["Cu", "2a", 0, 0, 0], ["O", "4c", 0, 0.5, 0], ["O", "4d", 0, 0.5, 0.25]]}}, "measured": ["Measured at 293 K: a = 3.949 Å and c = 12.187 Å (Makarova et al., Acta Crystallographica B, 1996; COD 2101454). The relaxed volume is 3.0% larger. In the measured cell, the relaxed fractional coordinates put every atom within 0.02 Å of its measured place."], "notes_on_the_results": {"notes": ["Relaxed Nd₂CuO₄: space group I4/mmm, 7 atoms in the primitive cell, 13.99 Å³ per atom, 7.06 g/cm³", "Neighbours: Nd has 8 O (4 at 2.34 and 4 at 2.72 Å) [NdO₈ cube]. Cu has 4 O at 1.99 Å [CuO₄ square]. O1 has 2 Cu at 1.99 Å (180° apart) and 4 Nd at 2.72 Å. O2 has 4 Nd at 2.34 Å. The shortest Nd–Cu distance is 3.37 Å, Nd–Nd 3.71 Å and Cu–Cu 3.98 Å.", "Formation energy: −2.533 eV per atom, from double hcp Nd (space group P6_3/mmc), fcc Cu (space group Fm-3m) and O₂ molecules.", "Magnetism: no moments. Nd's 4f moment is left out, since its 4f electrons are held in the core.", "This is the lowest state found from five collinear starts. On the structure relaxed from parallel spins, rougher runs with fewer k-points give the states these energies in meV per Cu, by the share of Cu–Cu pairs that are opposed: all at 3.98 Å (0.2 μB on Cu), −9.3; no moments, 0. With the full k-points, and relaxed only where that promised a gain, none of them keeps its moments.", "Band gap (PBE): none, so it is a metal. The density of states at the Fermi level, averaged over about 0.1 eV, is 0.11 per eV per atom."]}, "run_times": {"this_calculation": ["Our DFT code, PBE single point, 12 runs: from 2 s (7 atoms, 288 k-points, light settings) to 39 s (14 atoms, 128 k-points, spin-polarised, light settings) on 4 vCPUs (Intel Xeon), summing to 2.6 min.", "Our DFT code, PBE single point, 4 runs (14 atoms, spin-polarised): from 18 s (512 k-points) to 56 s (504 k-points) on 16 vCPUs (Intel Xeon), summing to 2.4 min.", "Our DFT code, PBE relaxation (7 atoms, 400 k-points, 6 steps): 13 s on 4 vCPUs (Intel Xeon).", "Our DFT code, PBE single point with band energies (7 atoms, 512 k-points, bands at 210 k-points): 10 s on 4 vCPUs (Intel Xeon).", "Together these used 51 vCPU-minutes."]}}